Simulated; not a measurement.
{"formula": "KTl2TiBr6", "space_group": "P-1", "property": "electric field gradients and quadrupole couplings", "method": {"name": "r²SCAN+U+rVV10 (U = 1.4 eV on Ti)", "program": "dft", "known_error": "In our tests on 74 crystals, none a known magnet or with a U, 83 quadrupole couplings lay typically 10% from the measured ones, but small ones can be far off, and in four salts with nearly degenerate d orbitals Fe's Mössbauer splittings were mostly 1.6 to 3 times too large."}, "notes": ["The gradients are for atoms at rest. Vzz is the tensor's principal value of largest size. A coupling is the size of eQVzz/h, for the isotope's tabulated quadrupole moment Q (Stone, IAEA, INDC(NDS)-0833, 2021). A site's number counts its element's sites in the structure's order.", "Spin–orbit coupling is left out, which can move the gradients at and beside Tl. In our tests it moved some heavy elements' by next to nothing, and Bi's in Bi₂Se₃ by over half.", "We haven't compared a gradient at Tl with measurement, so the known error doesn't cover it.", "The gradients are those of the magnetic state, whose order, uneven filling of the orbitals or slight distortion can give a site a gradient or an asymmetry that the structure's symmetry forbids. Where it makes a site's atoms differ, the largest is given. An NQR line leaves out the hyperfine field of that order, which would split it.", "The remaining notes are on the crystal's structure and ground state.", "In our tests on five chlorides and bromides, the gap in r²SCAN with a U was up to 1.5 eV too narrow.", "r²SCAN+U+rVV10 can choose the wrong magnetic order, or give one to a crystal that really has none.", "A U can give moments to a compound with one d electron that really has none, as it does the metal SrVO₃, and VO₂, whose ions really pair.", "With a U, an order of the d orbitals can distort a crystal far more than it really does."], "caution": "The crystal's structure or ground state is in some doubt; see the notes after the results.", "structure": {"cell": {"a": 7.365, "b": 7.457, "c": 7.489, "alpha": 66.48, "beta": 66.64, "gamma": 66.59}, "sites": [["K", "1a", 0, 0, 0], ["Tl", "2i", 0.2643, 0.2561, 0.2677], ["Ti", "1h", 0.5, 0.5, 0.5], ["Br", "2i", 0.1779, 0.3682, 0.6893], ["Br", "2i", 0.3014, 0.8205, 0.6336], ["Br", "2i", 0.3719, 0.6944, 0.1796]], "relaxed_in": "r²SCAN+U+rVV10 (U = 1.4 eV on Ti)", "starting_structure": "a calculated one from the Alexandria database"}, "values": {"sites": {"K": {"Vzz_1e21_V_per_m2": 1.36, "asymmetry": 0.08, "isotope": "39K", "quadrupole_coupling_size_MHz": 1.98, "highest_NQR_line_MHz": 0.993}, "Tl": {"Vzz_1e21_V_per_m2": 2.97, "asymmetry": 0.33}, "Ti": {"Vzz_1e21_V_per_m2": 8.42, "asymmetry": 0.18, "isotope": "49Ti", "quadrupole_coupling_size_MHz": 50.3, "highest_NQR_line_MHz": 10.7}, "Br1": {"Vzz_1e21_V_per_m2": 13.8, "asymmetry": 0.27, "Vzz_axis": "towards a neighbouring Ti", "isotope": "79Br", "quadrupole_coupling_size_MHz": 103, "highest_NQR_line_MHz": 52.1}, "Br2": {"Vzz_1e21_V_per_m2": 13.2, "asymmetry": 0.06, "Vzz_axis": "towards a neighbouring Ti", "isotope": "79Br", "quadrupole_coupling_size_MHz": 98.3, "highest_NQR_line_MHz": 49.2}, "Br3": {"Vzz_1e21_V_per_m2": 14.3, "asymmetry": 0.27, "Vzz_axis": "towards a neighbouring Ti", "isotope": "79Br", "quadrupole_coupling_size_MHz": 107, "highest_NQR_line_MHz": 54.1}}}, "ground_state": {"method": "r²SCAN+U+rVV10", "program": "dft", "energy_above_hull_meV_per_atom": 19, "magnetic_order": "ferromagnetic", "kind_of_order_is_decided_in_this_method": false}, "notes_on_the_results": {"notes": ["By Löwdin's projections, Br1's p orbital along the axis of Vzz holds 1.75 electrons, and the two across it 1.86 each on average; Br2's p orbital along the axis of Vzz holds 1.76 electrons, and the two across it 1.86 each on average; Br3's p orbital along the axis of Vzz holds 1.75 electrons, and the two across it 1.86 each on average. These counts move charge from anions to cations, so they compare only between sites with like neighbours, and to about 0.03 electron. In our tests an imbalance of under 0.2 electron followed the gradient poorly.", "The remaining notes are on the crystal's structure and ground state.", "The crystal's relaxation began in space group R3 with 10 atoms in the primitive cell, and didn't keep that symmetry.", "The magnetic order is undecided, since the lowest states are too close to rank with confidence. The spins lie 7.4 Å or more apart and hardly couple, so they would be paramagnetic at all but the lowest temperatures.", "The gap depends on the order: in r²SCAN+U+rVV10 and on the same k-points, another state, with opposed spins and no net moment, has a gap that is 0.21 eV wider.", "The electrons with a U may settle in several states, and this is the lowest that a search found in this cell."]}, "run_times": {"this_property": ["r²SCAN+U+rVV10 single point with electric field gradients (10 atoms, 144 k-points, spin-polarised): 19 s on 16 vCPUs (AMD EPYC).", "r²SCAN+U+rVV10 single point (10 atoms, 144 k-points, spin-polarised): 67 s on 16 vCPUs (Intel Xeon).", "Together these used 23 vCPU-minutes."]}}